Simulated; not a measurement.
{"formula": "Na2ZnGeO4", "space_group": "Pc", "property": "Bader charges", "method": {"name": "r²SCAN, with Bader's analysis of the density", "program": "our DFT code", "known_error": "In our tests on over 100 crystals, our DFT code's and VASP's mean charges of an element differed by 0.01 e in the median, and by about 0.3 e at most, in perchlorates, where our DFT code's match a calculation with all the electrons."}, "notes": ["A Bader charge is not an oxidation state: in a salt it's usually smaller, and in an alloy it also counts how the atoms share the space.", "Our own script averages the atoms' charges, and gives any maximum of the density on a bond between two like atoms of a non-metal or metalloid to those atoms.", "The remaining notes are on the crystal's structure and ground state.", "The gap in r²SCAN is typically 20 to 30% too narrow, by our tests."], "values": {"mean_charges_e": {"Na": 0.87, "Zn": 1.31, "Ge": 2.42, "O": -1.37}, "mean_basin_volumes_Å3": {"Na": 8.8, "Zn": 11.3, "Ge": 8.2, "O": 17.2}}, "structure": {"cell": {"a": 5.314, "b": 5.573, "c": 8.9, "beta": 126.57}, "sites": [["Na", "2a", 0, 0.1793, 0], ["Na", "2a", 0.2526, 0.3197, 0.7552], ["Zn", "2a", 0.5157, 0.1864, 0.5054], ["Ge", "2a", 0.7675, 0.3157, 0.2527], ["O", "2a", 0.1222, 0.2939, 0.2784], ["O", "2a", 0.4788, 0.1544, 0.0501], ["O", "2a", 0.658, 0.3795, 0.7268], ["O", "2a", 0.8331, 0.206, 0.4584]], "relaxed_in": "r²SCAN", "starting_structure": "a measured one from the Crystallography Open Database"}, "ground_state": {"method": "r²SCAN", "program": "our DFT code", "energy_above_hull_meV_per_atom": 0, "magnetic_order": "none"}, "run_times": {"this_property": ["Our DFT code, r²SCAN single point with Bader charges (16 atoms, 200 k-points): 13 s on 16 vCPUs (AMD EPYC)."]}}